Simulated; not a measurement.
{"formula": "Ca2Ni4SbAs3", "space_group": "P-4m2", "property": "relaxed structure and formation energy", "method": {"name": "r²SCAN", "program": "dft", "known_error": "On compounds other than oxides and halides in our tests, it missed measured formation enthalpies by 0.06 eV per atom and volumes by 1.6% on average. Its competing phases and elements may have used any of our builds. Put on one zero, their energies agreed within 0.13 meV per atom in nine of ten, but about one magnetic run in fifty ended in another state."}, "notes": ["A learned potential took the relaxation's first steps, and DFT finished it. No distortion of lower symmetry was looked for, except any that an order of spins or orbitals brings, so the crystal may be unstable against one.", "The values with spin–orbit coupling rest on a further run, with no atom moved. All the others leave it out.", "The hull is built from a list of measured and predicted phases of these elements, in the same method. Most of those were relaxed by a learned potential and then loosely by DFT, which in a few left the potential's cell as it was.", "In our tests the cohesive energies of 22 transition metals missed by 0.4 eV per atom on average, and a compound carries its elements' errors in proportion.", "The states at the Fermi level are averaged over about 0.1 eV.", "A label such as Ni1 counts that element's sites, in the structure's order.", "Our list of phases has no other structure of this formula, so none was compared."], "values": {"formation_energy_eV_per_atom": -0.638, "energy_above_hull_meV_per_atom": 52, "cohesive_energy_eV_per_atom": 4.03, "band_gap_eV": 0.0, "states_at_fermi_level_per_eV_per_atom": 0.57, "unenhanced_sommerfeld_coefficient_mJ_per_K2_per_mol_of_atoms": 1.35, "density_g_per_cm3": 6.44, "volume_Å3_per_atom": 17.05, "magnetic_order": "none", "formation_energy_with_spin_orbit_eV_per_atom": -0.637, "band_gap_with_spin_orbit_eV": 0.0, "states_at_fermi_level_with_spin_orbit_per_eV_per_atom": 0.57, "dimensions_of_bonding": 3, "is_polar": false, "nearest_neighbours_Å": {"Ni–As": 2.33, "Ni–Sb": 2.48, "Ca–Ni": 3.1}, "neighbours": {"Ca": "8 Ni (4 at 3.10 and 4 at 3.21 Å), 6 As (4 at 3.14 and 2 at 3.33 Å) and 2 Sb at 3.33 Å [1 more As at 3.52 Å]", "Ni1 and Ni2": "4 As at 2.42 Å, 4 Ni at 2.95 Å and 4 Ca at 3.10 Å [NiAs₄ tetrahedron, angles 105 to 119°]", "Ni3": "3 As (1 at 2.33 and 2 at 2.48 Å), 2 Sb at 2.48 Å and 4 Ca at 3.21 Å", "Sb": "4 Ni at 2.48 Å, 4 As at 2.95 Å and 4 Ca at 3.33 Å", "As1": "4 Ni at 2.48 Å, 4 Sb at 2.95 Å and 4 Ca at 3.33 Å", "As2": "5 Ni (1 at 2.33 and 4 at 2.42 Å) and 4 Ca at 3.14 Å"}, "lowest_mixture_of_other_formulas": [{"formula": "CaNi3As2", "space_group": "C2/m", "share_of_atoms": 0.6, "formation_energy_eV_per_atom": -0.635, "structure_is_from": "Alexandria"}, {"formula": "CaAs", "space_group": "P-62m", "share_of_atoms": 0.2, "formation_energy_eV_per_atom": -1.288, "structure_is_from": "the Materials Project"}, {"formula": "NiSb", "space_group": "P6_3/mmc", "share_of_atoms": 0.2, "formation_energy_eV_per_atom": -0.255, "structure_is_from": "the Materials Project"}], "energy_above_that_mixture_meV_per_atom": 52}, "structure": {"cell": {"a": 4.178, "c": 9.766}, "sites": [["Ca", "2g", 0, 0.5, 0.2349], ["Ni", "1a", 0, 0, 0], ["Ni", "1b", 0.5, 0.5, 0], ["Ni", "2g", 0, 0.5, 0.6359], ["Sb", "1c", 0.5, 0.5, 0.5], ["As", "1d", 0, 0, 0.5], ["As", "2g", 0, 0.5, 0.8749]], "relaxed_in": "r²SCAN", "before_relaxation": {"source": "a calculated one from the Alexandria database", "space_group": "P-4m2", "cell": {"a": 4.221, "c": 9.84}, "sites": [["Ca", "2g", 0, 0.5, 0.2342], ["Ni", "1a", 0, 0, 0], ["Ni", "1b", 0.5, 0.5, 0], ["Ni", "2g", 0, 0.5, 0.6376], ["Sb", "1c", 0.5, 0.5, 0.5], ["As", "1d", 0, 0, 0.5], ["As", "2g", 0, 0.5, 0.8757]]}}, "notes_on_the_results": {"notes": ["Through its 6 As, Ca shares faces with 2 Ca, edges with 2 Ca, 9 Ni and 2 Sb, and corners with 8 Ca (Ca–As–Ca 127 to 140°), 10 Ni and 4 Sb. Through their 4 As, Ni1 and Ni2 each share edges with 4 Ca and 4 Ni, and corners with 8 Ca and 8 Ni (Ni–As–Ni 119 to 120°). Through its 3 As, Ni3 shares edges with 5 Ca and 2 Sb, and corners with 2 Ca, 10 Ni (Ni–As–Ni 107 to 120°) and 4 Sb. Through its 4 As, Sb shares edges with 4 Ca, 4 Ni and 4 Sb, and corners with 8 Ca, 8 Ni and 4 Sb (Sb–As–Sb 180°).", "The formation energy is relative to fcc Ca, ferromagnetic fcc Ni, rhombohedral Sb and black As (not its usual form).", "No lower state came from starting with parallel or opposed spins."]}, "run_times": {"relaxation_and_ground_state": ["The learned potential PET-OMat, first guess at the structure, which DFT may not use (10 atoms): 6 s on 4 vCPUs (AMD EPYC).", "r²SCAN single point, 10 runs: from 13 s (10 atoms, 196 k-points, light settings) to 49 s (20 atoms, 98 k-points, spin-polarised, light settings) on 4 vCPUs (AMD EPYC), summing to 3.9 min.", "r²SCAN single point, 2 runs (20 atoms, spin-polarised, light settings): 34 s (108 k-points) and 49 s (128 k-points) on 16 vCPUs (AMD EPYC).", "r²SCAN relaxation (10 atoms, 256 k-points, 5 steps): 13 s on 16 vCPUs (AMD EPYC).", "r²SCAN single point with band energies (10 atoms, 256 k-points, bands at 144 k-points): 12 s on 16 vCPUs (AMD EPYC).", "r²SCAN single point with density of states (10 atoms, 147 k-points, 1,176-point k-mesh for the density of states): 33 s on 4 vCPUs (AMD EPYC).", "r²SCAN+SOC single point with density of states (10 atoms, 147 k-points, 1,176-point k-mesh for the density of states): 40 s on 16 vCPUs (AMD EPYC).", "Together these used 58 vCPU-minutes."]}}